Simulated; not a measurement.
{"formula": "Ta2V11", "space_group": "R-3m", "property": "electric field gradients and quadrupole couplings", "method": {"name": "r²SCAN", "program": "dft", "known_error": "In our tests on 74 crystals, none a known magnet or with a U, 83 quadrupole couplings lay typically 10% from the measured ones, but small ones can be far off, and in four salts with nearly degenerate d orbitals Fe's Mössbauer splittings were mostly 1.6 to 3 times too large."}, "notes": ["The gradients are for atoms at rest. Vzz is the tensor's principal value of largest size. A coupling is the size of eQVzz/h, for the isotope's tabulated quadrupole moment Q (Stone, IAEA, INDC(NDS)-0833, 2021). A site's number counts its element's sites in the structure's order.", "Spin–orbit coupling is left out, which can move the gradients at and beside Ta. In our tests it moved some heavy elements' by next to nothing, and Bi's in Bi₂Se₃ by over half.", "The gradients are those of the magnetic state, whose order, uneven filling of the orbitals or slight distortion can give a site a gradient or an asymmetry that the structure's symmetry forbids. Where it makes a site's atoms differ, the largest is given. An NQR line leaves out the hyperfine field of that order, which would split it.", "The remaining notes are on the crystal's structure and ground state.", "r²SCAN can give a metal moments that are too large, or that the real one lacks, and can choose the wrong order."], "caution": "Some of these results are doubtful; see the notes after them.", "structure": {"cell": {"a": 4.932, "c": 26.867}, "sites": [["Ta", "6c", 0, 0, 0.352], ["V", "3a", 0, 0, 0], ["V", "6c", 0, 0, 0.1674], ["V", "6c", 0, 0, 0.457], ["V", "18h", 0.1655, 0.8345, 0.7446]], "relaxed_in": "r²SCAN", "starting_structure": "a calculated one from the Open Quantum Materials Database"}, "values": {"sites": {"Ta": {"Vzz_1e21_V_per_m2": 3.97, "asymmetry": 0.0, "isotope": "181Ta", "quadrupole_coupling_size_MHz": 304, "highest_NQR_line_MHz": 65.2}, "V1": {"Vzz_1e21_V_per_m2": 3.29, "asymmetry": 0.0, "Vzz_axis": "along c", "isotope": "51V", "quadrupole_coupling_size_MHz": 4.14, "highest_NQR_line_MHz": 0.887}, "V2": {"Vzz_1e21_V_per_m2": -4.01, "asymmetry": 0.0, "Vzz_axis": "along c", "isotope": "51V", "quadrupole_coupling_size_MHz": 5.04, "highest_NQR_line_MHz": 1.08}, "V3": {"Vzz_1e21_V_per_m2": 4.15, "asymmetry": 0.0, "Vzz_axis": "along c (towards a neighbouring V)", "isotope": "51V", "quadrupole_coupling_size_MHz": 5.21, "highest_NQR_line_MHz": 1.12}, "V4": {"Vzz_1e21_V_per_m2": 3.37, "asymmetry": 0.02, "Vzz_axis": "at 31° to its shortest bond (to V)", "isotope": "51V", "quadrupole_coupling_size_MHz": 4.24, "highest_NQR_line_MHz": 0.907}}}, "ground_state": {"method": "r²SCAN", "program": "dft", "energy_above_hull_meV_per_atom": 63, "magnetic_order": "ferrimagnetic"}, "notes_on_the_results": {"notes": ["By Löwdin's projections, V2's d orbitals hold 3.87 electrons, and dxy + dx²−y² − (dxz + dyz)/2 − dz² is −0.16, with z along the axis of Vzz; V3's d orbitals hold 3.93 electrons, and dxy + dx²−y² − (dxz + dyz)/2 − dz² is −0.12, with z along the axis of Vzz; V4's d orbitals hold 4.06 electrons, and dxy + dx²−y² − (dxz + dyz)/2 − dz² is −0.18, with z along the axis of Vzz. These counts move charge from anions to cations, so they compare only between sites with like neighbours, and to about 0.03 electron. A positive imbalance makes Vzz more positive, but uneven p orbitals, which aren't counted, often outweigh it.", "At Ta, a coarser mesh of k-points may change the gradient by up to a quarter, or by 0.04 × 10²¹ V/m² where it is small."]}, "run_times": {"this_property": ["r²SCAN single point with electric field gradients, 2 runs (13 atoms, spin-polarised): 40 s (500 k-points) and 1.7 min (1,323 k-points) on 16 vCPUs (Intel Xeon).", "r²SCAN single point (13 atoms, 500 k-points, spin-polarised): 46 s on 16 vCPUs (AMD EPYC).", "Together these used 50 vCPU-minutes."]}}